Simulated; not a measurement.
{"formula": "LuFe2", "space_group": "Fd-3m", "property": "relaxed structure and ground state", "method": {"name": "r²SCAN0", "program": "dft", "in_general": "The crystal is relaxed with density functional theory in a plane-wave PAW code, using r²SCAN0, a hybrid of r²SCAN with a quarter of exact exchange, with spin. DFT starts from a learned potential's guess (PET-MAD or PET-OMat) where that lies near the starting structure, and from the starting structure too where the guess goes far. A few collinear magnetic orders are tried wherever a moment survives, and the relaxation keeps the starting symmetry unless such an order lowers it. All this is at 0 K, for perfectly ordered crystals, without zero-point energy, spin–orbit coupling, a Hubbard U or long-range dispersion forces. Here r²SCAN relaxes each crystal first and searches its magnetic orders. r²SCAN0 then relaxes it again on a coarser k-mesh, and its energy is corrected to the usual mesh by the change that r²SCAN shows between the two. In HSE06, where we tested it, that leaves an error of about 2 meV per atom in an insulator, and up to 20 in a metal. Where both functionals give a crystal no moments and a gap of over 0.15 eV, and r²SCAN shows that the coarser mesh displaces its structure, that is corrected in the same way.", "caveats": ["In a magnetic alloy or element, r²SCAN0 has several states of the d orbitals, and one of lower symmetry may lie below this one. In our tests in HSE06 one did in four of eight such metals, by 0.04 to 0.21 eV per atom."]}, "notes": ["r²SCAN0 began from r²SCAN's result, and ran on a coarser k-mesh. Its energy is corrected to the usual mesh by the change that r²SCAN shows between the two, which in a metal leaves it uncertain by 5 to 20 meV per atom."], "caution": "Some of these results are doubtful; see the notes after them.", "values": {"volume_Å3_per_atom": 17.47, "density_g_per_cm3": 9.08, "formation_energy_eV_per_atom": 0.029, "band_gap_eV": 0.0, "magnetic_order": "ferrimagnetic", "net_spin_moment_μB_per_formula_unit": 4.49, "largest_atomic_spin_moment_μB": 3.16}, "structure": {"origin_choice": 2, "cell": {"a": 7.485}, "sites": [["Lu", "8a", 0.125, 0.125, 0.125], ["Fe", "16d", 0.5, 0.5, 0.5]], "relaxed_in": "r²SCAN0", "starting_structure": "a calculated one from the Materials Project", "before_relaxation": {"space_group": "Fd-3m", "origin_choice": 2, "cell": {"a": 7.204}, "sites": [["Lu", "8a", 0.125, 0.125, 0.125], ["Fe", "16d", 0.5, 0.5, 0.5]]}}, "notes_on_the_results": {"notes": ["Relaxed LuFe₂: space group Fd-3m, 6 atoms in the primitive cell, 17.47 Å³ per atom, 9.08 g/cm³", "Neighbours: Lu has 12 Fe at 3.10 Å and 4 Lu at 3.24 Å. Fe has 6 Fe at 2.65 Å and 6 Lu at 3.10 Å [icosahedron].", "Formation energy: 0.029 eV per atom, from hcp Lu (space group P6_3/mmc, ferromagnetic in the lowest state that our search found in r²SCAN0, unlike the real metal) and ferromagnetic bcc Fe (space group Im-3m).", "Magnetism: ferrimagnetic, with a net moment of 4.49 μB per formula unit (μ₀M = 0.999 T). The moments within atomic spheres, whose radii are about 0.4 of each atom's shortest bond and so grow with it, are Lu −0.57, Fe 3.16 μB. This order is the lowest that a search in r²SCAN found from seven collinear starts. In r²SCAN itself, the best order with opposed spins lies 82 meV per Fe above parallel spins.", "A second start, with a U on the open shells, didn't converge in at least one of the states that were compared. So a lower state may have been missed, which can lie 0.2 eV per atom below this one. In a magnetic alloy or element, r²SCAN0 has several states of the d orbitals, and one of lower symmetry may lie below this one. In our tests in HSE06 one did in four of eight such metals, by 0.04 to 0.21 eV per atom.", "r²SCAN had relaxed the crystal to 15.64 Å³ per atom.", "Band gap (r²SCAN0): none, so it is a metal."]}, "run_times": {"this_calculation": ["r²SCAN single point, 2 runs (6 atoms, spin-polarised): 6 s (7×7×7 k-mesh, light settings) and 14 s (5×5×5 k-mesh) on 4 vCPUs (AMD EPYC).", "r²SCAN relaxation (6 atoms, 432 k-points, spin-polarised, 7 steps): 13 s on 4 vCPUs (AMD EPYC).", "r²SCAN relaxation, 2 runs (12 atoms, spin-polarised): 31 s (242 k-points, 7 steps) and 36 s (192 k-points, 6 steps) on 16 vCPUs (AMD EPYC).", "r²SCAN single point, 12 runs: from 3 s (6 atoms, 7×7×7 k-mesh, light settings) to 23 s (12 atoms, 256 k-points, spin-polarised, light settings) on 4 vCPUs (AMD EPYC), summing to 2.1 min.", "r²SCAN single point, 2 runs (12 atoms, 500 k-points, spin-polarised): 17 to 36 s each on 16 vCPUs (AMD EPYC).", "r²SCAN0 single point, 3 runs (spin-polarised): from 64 s (6 atoms, 128 k-points) to 11 min (12 atoms, 64 k-points) on 16 vCPUs (AMD EPYC), summing to 14 min.", "r²SCAN0 single point, with its SCF unconverged, 2 runs (12 atoms, 64 k-points, spin-polarised): 91 s to 2.3 min each on 16 vCPUs (AMD EPYC).", "r²SCAN0 relaxation, 2 runs (spin-polarised): 2.6 min (6 atoms, 128 k-points, 4 steps) and 30 min (12 atoms, 64 k-points, 8 steps) on 16 vCPUs (AMD EPYC).", "Together these used 14 vCPU-hours."]}}